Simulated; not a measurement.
{"fragment": "Al(C2H5)I2", "formula": "AlC2H5I2", "face": "Al₃Sc(111)", "about": "Part of a network of reactions for the thermal atomic layer deposition of Al3Sc on itself. The slab was cut from the crystal at rev-vdW-DF2's lattice (a = 4.094 Å), and is 7.3 Å thick, with its lowest 50% of atoms held and Al and Sc outermost. In rev-vdW-DF2 it had the lowest surface energy of 9 endings of 5 low-index faces that aren't polar, each in its smallest cell, at chemical potentials midway between those of the film's equilibria with its two neighbouring solids. In rev-vdW-DF2's tests of this slab with Cl, CO and an adatom, a finer k-mesh than the energies' moved an energy of adsorption by up to 0.03 eV (2.3%), a wider cell (where the site was the same) by 0.04 eV (2.8%), and more held layers by 0.11 eV (7.6%), where the percentages are of those energies' mean size.", "method": "Plane-wave PAW DFT. rev-vdW-DF2 made the structures and vibrations, from starts that learned potentials proposed, and r²SCAN+rVV10, optB88-vdW and RPBE are single points on those structures. optB88-vdW is close kin to rev-vdW-DF2, so their agreement shows little, and RPBE has no dispersion, so it binds large fragments too weakly. A star marks what is adsorbed. Each fragment is alone in its cell on a clean face, where a film that grows is crowded and rough. Energies are electronic, with no zero-point energy unless they say so. The slab is Al48Sc16, with its lowest 32 atoms held, in a cell of 1.16 nm² by 25 Å, with a dipole correction. Its k-mesh is 2×2 shifted for structures and 3×3 shifted for energies, which are extrapolated from a Gaussian smearing of 0.2 eV. Each energy had a search for lower electronic states. rev-vdW-DF2's also tested for a magnet, and the other methods have spin only where it found one. Free molecules and solids were relaxed in rev-vdW-DF2 too, in cells and meshes of their own, and each method has one cutoff for them and the slab. Atoms count as bonded within 1.22 times the sum of their covalent radii plus 0.1 Å, and hollows of different stacking aren't told apart. Wavenumbers are with the slab held still, so by the reduced mass the stretch of a bond to one of its atoms is too low, by up to about half where that atom is much the lighter.", "search": "The learned potential PET-MAD relaxed 64 starts, which were made by docking it at random sites. It then tried 32 changes to the lowest. Another learned potential relaxed 96 more starts. DFT relaxed 5 of the proposed structures.", "known_errors": ["Against 9 binding energies of H, O and small molecules on Ru, Rh and Ir, derived from measurements, the mean absolute error was 0.33 eV (29% of the mean size) in rev-vdW-DF2, 0.49 (43%) in r²SCAN+rVV10, 0.33 (29%) in optB88-vdW and 0.29 (25%) in RPBE. In rev-vdW-DF2, all of them were too strong. RPBE's error is mostly that of NH₃ and two alkanes, which it binds too weakly or not at all. In rev-vdW-DF2, 7 differences between them of over 0.2 eV (0.61 on average) were 25% off, and 100% had the right sign. So rev-vdW-DF2 missed our pass mark (0.2 eV and 25%, with differences under 50% off and 85% right in sign). Trends between faces are barely tested. No measured case had a halogen, a precursor or a large ligand, or was on Mo or a compound.", "In all 26 whole reactions that were checked against tabulated enthalpies (of metal halides, carbonyls and RuO₄), all four methods put the way from the gaseous precursor to the film too far uphill, by a mean 1.6 to 1.9 eV a molecule (47% to 57% of the mean size). Their spread doesn't show this error, and how it's shared among the steps is unknown.", "A random 75 early fragments were searched again, about three times as hard and from another seed. In rev-vdW-DF2 that found a state over 0.1 eV lower (3% of a mean formation energy) in 6 of them, by at most 0.8 eV. The larger ones among them had had about 50 to 65 starts on PET-MAD, where later ones have 112."], "first_starts_that_became_something_else_on_PET-MAD": {"Al(C2H5)* + 2 I*": 3, "Al(C2H5)I* + I*": 2}, "adsorption_energy_eV": {"reaction": "Al(C2H5)I2(g) → Al(C2H5)I2*", "rev-vdW-DF2": -2.36, "r²SCAN+rVV10": -2.41, "optB88-vdW": -2.39, "RPBE": -1.1, "range": "1.31 eV, 63% of their mean size (0.05 eV without RPBE)", "signs": "agree"}, "formation_energy_eV": {"reaction": "Al(solid) + 2 CH4(g) + 2 HI(g) → Al(C2H5)I2* + 2.5 H2(g)", "rev-vdW-DF2": -2.9, "r²SCAN+rVV10": -2.87, "optB88-vdW": -3.15, "RPBE": -1.42, "range": "1.73 eV, 67% of their mean size (0.28 eV without RPBE)", "signs": "agree"}, "desorption": {"about": "Whole, by detailed balance with an ideal gas, assuming that every collision sticks with no barrier, on 15 sites a nm². It may react sooner. The adsorbate's atoms vibrate harmonically on a rigid slab, with imaginary modes and those under 50 cm⁻¹ raised to that, which understates the entropy of what is loosely bound.", "°C": [200, 300, 400], "rev-vdW-DF2_zero_point_change_on_adsorbing_eV": -0.01, "free_energy_of_adsorption_at_10_Pa_eV": {"rev-vdW-DF2": [-0.96, -0.68, -0.41], "r²SCAN+rVV10": [-1.01, -0.73, -0.46], "optB88-vdW": [-0.99, -0.71, -0.43], "RPBE": [0.3, 0.58, 0.86]}, "log10_rate_constant_per_s": {"rev-vdW-DF2": [-6.6, -2.4, 0.5], "r²SCAN+rVV10": [-7.1, -2.8, 0.2], "optB88-vdW": [-6.9, -2.6, 0.3], "RPBE": [6.8, 8.7, 10.0], "range": [13.9, 11.5, 9.8], "range_without_RPBE": [0.5, 0.4, 0.3]}}, "in_rev-vdW-DF2": {"bonded": "Al to 2 Al and 1 Sc; I to 1 Al and 1 Sc; I to 1 Sc", "bonds_to_the_slab_Å": {"Al1–Al(s)": [2.62, 3.1], "Al1–Sc(s)": [3.18], "I9–Sc(s)": [3.06], "I9–Al(s)": [3.24], "I10–Sc(s)": [3.02]}, "own_bonds_Å": {"Al1–C2": 1.99, "C2–C5": 1.53, "Al1–I9": 2.83, "Al1–I10": 2.66}, "bader_charge_e": -0.82, "bader_charges_e": {"Al1": 1.24, "C2": -0.64, "C5": 0.03, "I9": -0.66, "I10": -0.7}, "work_function_eV": {"clean": 4.43, "with_it": 4.42}, "d_band_centre_of_the_bonded_atoms_when_clean_eV": 1.95, "largest_move_of_a_slab_atom_Å": 0.19, "wavenumbers_cm-1": "25 27 38 46 63 73 84 87 117 136 186 226 237 297 562 599 894 923 983 1142 1208 1333 1385 1422 1438 2826 2916 2940 2962 2980", "poses_and_their_eV_above_it_on_the_structures_mesh": [["Al to 2 Al and 1 Sc; I to 1 Al and 1 Sc; I to 1 Sc", 0.0], ["Al to 2 Al and 1 Sc; I to 1 Sc; I to 1 Al and 1 Sc", 0.0], ["Al to 2 Al and 1 Sc; I to 1 Sc; I to 1 Al and 1 Sc", 0.06]], "structure_Å": "Al1 0.00 0.00 2.23; C2 -1.26 -0.66 3.62; H3 -2.04 0.12 3.73; H4 -0.72 -0.71 4.58; C5 -1.91 -2.02 3.31; H6 -2.59 -2.35 4.12; H7 -2.54 -1.95 2.40; H8 -1.17 -2.81 3.16; I9 2.08 -1.89 2.57; I10 0.85 2.41 2.97; Sc(s) 0.44 2.21 -0.01; Al(s) -1.06 -0.30 -0.15; Al(s) 1.93 -0.20 -0.19; Sc(s) 3.29 -2.77 -0.09"}, "doubts": ["Some of these results are doubtful; see the notes after them."], "notes_on_the_results": {"doubts": ["In DFT 2 of its 5 starts didn't stay whole, and the lowest of those became Al(C2H5)I* + I*, so this minimum may be a high and short-lived one, whose energy is no guide to how strongly the face binds it."]}, "run_times": ["a search for a fragment's poses with the learned potential PET-MAD (74 atoms): 349 s on 16 vCPUs (AMD EPYC).", "relaxations with a learned potential, and not DFT (74 atoms): 16 s on one shared H100.", "rev-vdW-DF2 relaxation of a slab, 6 runs (64 to 74 atoms): 17 to 313 s each on 16 vCPUs (AMD EPYC, Intel Xeon).", "rev-vdW-DF2 single point on a slab, with a search for lower electronic states, 3 runs (64 to 74 atoms): 14 to 150 s each on 16 vCPUs (AMD EPYC).", "r²SCAN+rVV10 single point on a slab, with a search for lower electronic states, 2 runs (64 to 74 atoms): 59 to 95 s each on 16 vCPUs (AMD EPYC).", "optB88-vdW single point on a slab, with a search for lower electronic states, 2 runs (64 to 74 atoms): 23 to 42 s each on 16 vCPUs (AMD EPYC).", "RPBE single point on a slab, with a search for lower electronic states, 2 runs (64 to 74 atoms): 12 to 42 s each on 16 vCPUs (AMD EPYC, Intel Xeon).", "rev-vdW-DF2 force constants of an adsorbate by finite differences in the DFT code, 2 runs (74 atoms): 446 to 591 s each on 16 vCPUs (AMD EPYC, Intel Xeon)."]}